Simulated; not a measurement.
{"material": "A free film of tetragonal (P4₂/nmc) Hf0.5Zr0.5O2 with (100) faces, 8 layers of cations thick, with its lattice free, bare", "series": ["A free film of tetragonal (P4₂/nmc) Hf0.5Zr0.5O2 with (100) faces, 8 layers of cations thick, bare. What changes is the strain.", "A free film of a compound in the phase tetragonal (P4₂/nmc) with (100) faces, 8 layers of cations thick, with its lattice free, bare. What changes is the compound.", "A free film of Hf0.5Zr0.5O2 with faces that come from the fluorite cube's {110}, 8 layers of cations thick, with its lattice free, bare. What changes is the phase and its face."], "method": "Plane-wave PAW DFT in VASP 6.6.1, with static nuclei and a 600 eV cutoff, on a neutral periodic film of Hf8Zr8O32 with 14 Å of vacuum and a dipole correction. It was cut from the crystal's r²SCAN+rVV10 structure (indexed on a cell of 3.580, 3.580 and 5.181 Å at 90.0°, 90.0° and 90.0°), with a face of 5.181 × 7.160 Å at 90.0°. Hf and Zr fill alternate planes, which cross the film. Energies are on a 2×1 k-mesh that is shifted off Γ. Levels are on a 2×2 one with Γ, which can miss a band's edge, and so are HSE06's energies, as differences from r²SCAN+rVV10's. One-shot HSE06 is HSE06's energy and levels on r²SCAN+rVV10's orbitals, without self-consistency. There is no vibrational energy, substrate or electrode. It began as the film that was found at that lattice with the help of the learned potential PET-MAD, whose search is in its own record, and r²SCAN+rVV10 then relaxed its atoms and its face's cell, with steps from PET-MAD. Areas are those before that, and its bonds are compared with the crystal's with that strain undone. That ended out of its phase, so it also freed 1 other form from that lattice. This one ended lowest, and came from another start than the first. The energy gained by freeing the lattice counts from the lower of that start and the first. Every atom was free, with no symmetry. The other functionals' values are single points on that structure and on its crystal's. By our own marks, a film keeps its phase if at most a twentieth of its middle layers' bonds break, as few are new, and as vectors they lie within 0.3 Å of the crystal's on average, and keep 40% of the differences between their lengths. A bond that moves by over 1.2 Å counts as broken.", "known_errors": ["r²SCAN+rVV10's bare surface energies, as means over Wulff shapes, against 17 measured on oxides, nearly all by calorimetry on powders: 28% off on average (our mark is 25%), and 7 are too large in size; the changes between them are 79% off (mark 50%), and 37 of 49 go the right way. This missed our marks. The measurements disagree too: monoclinic ZrO2 has 3.45 J/m² by its heat of solution (Radha et al., 2009), and 1.93 by that of adsorbing water (Drazin and Castro, 2015).", "r²SCAN+rVV10's shifts of the outer atoms, against 18 from diffraction on TiO2, Al2O3, MgO and ZnO: 64% off on average (our mark is 40%), and 12 are too large in size; 16 of 18 have the right sign. This missed our marks.", "The crystals' ionisation energies in HSE06, one-shot or self-consistent, against 9 from photoemission on oxides and GaN: 7% off on average (our mark is 10%), and 3 are too large in size; the changes between them are 71% off (mark 50%), and 24 of 27 go the right way. This missed our marks.", "A search with twice the effort, from another seed, found a lower form, by over 0.02 J/m², in 0 of 40 bare films that keep their phase. The largest gain was 0.00 J/m², or 0% of their mean surface energy.", "The records give the forms so found, but a film with no such start may have missed as much.", "In PBEsol, Quantum ESPRESSO's energies for each area differ from VASP's by 1.1% on average, in 82 of our bare films.", "On average over the 306 of our bare Hf0.5Zr0.5O2 films that had both, one-shot HSE06 differs from self-consistent HSE06 by 0.2% in the energy for each area, +0.05 eV (+0.6%) in the ionisation energy and +0.13 eV (+2.4%) in the gap."], "doubts": ["Some of these results are doubtful; see the notes after them."], "thickness_at_the_crystal's_density_nm": 1.43, "energies": {"about": "The film's energy over that of its crystal, for the area of its two faces, so it's their mean.", "excess_energy_J_per_m2": {"r²SCAN+rVV10": 1.168, "r²SCAN": 0.888, "PBEsol": 0.772, "LDA": 1.027, "one-shot HSE06": 0.722, "HSE06": 0.72, "spread_as_percent_of_the_main_value": 38}, "the_compound's_usual_phase": "monoclinic (P2₁/c)", "the_film's_energy_over_that_phase's_crystal_meV_per_cation": {"r²SCAN+rVV10": 432.5, "r²SCAN": 370.8, "PBEsol": 330.1, "LDA": 381.7, "one-shot HSE06": 334.4, "HSE06": 332.7}, "its_own_crystal's_part_of_that_meV_per_cation": {"r²SCAN+rVV10": 94.5, "r²SCAN": 113.7, "PBEsol": 106.7, "LDA": 84.5, "one-shot HSE06": 125.5, "HSE06": 124.3}}, "r²SCAN+rVV10_stress": {"principal_strains_percent": [4.09, -5.58], "energy_gained_by_freeing_the_lattice_meV_per_cation": 126.7}, "levels_eV": {"the_top's_vacuum_over_the_bottom's": {"r²SCAN+rVV10": 0.0, "r²SCAN": 0.0, "PBEsol": 0.0, "LDA": 0.0, "HSE06": 0.0}, "about_the_edges": "Against the vacuum beside each face. The film's own edges are its last filled and first empty levels, wherever in the film they lie.", "the_film's_own_edges": {"r²SCAN+rVV10": {"top": {"ionisation_energy": 6.85, "electron_affinity": 2.42}, "bottom": {"ionisation_energy": 6.85, "electron_affinity": 2.42}, "gap": 4.43}, "one-shot HSE06": {"top": {"ionisation_energy": 7.61, "electron_affinity": 1.98}, "bottom": {"ionisation_energy": 7.61, "electron_affinity": 1.98}, "gap": 5.63}, "HSE06": {"top": {"ionisation_energy": 7.56, "electron_affinity": 2.02}, "bottom": {"ionisation_energy": 7.56, "electron_affinity": 2.02}, "gap": 5.54}}}, "r²SCAN+rVV10_structure": {"about": "Coordinations are Hoppe's effective ones, with their weighted bond lengths. An anion's charge is Bader's, with its hydrogens'. A face's anions are those down to 1.2 Å under its outer layer of cations.", "space_group_within_0.05_A": "P-1", "its_cut_leaves_two_like_faces": true, "the_crystal": {"coordination": 6.7, "bond_A": 2.15, "bader_charge_e": 2.68, "anions": ["8 O on 4 cations at 2.22 Å, -1.34 e"]}, "layers_of_cations_from_the_top": {"coordination": [5.9, 6.7, 6.6, 6.6, 6.6, 6.6, 6.7, 5.9], "bond_A": [2.108, 2.137, 2.122, 2.126, 2.126, 2.122, 2.137, 2.108], "bader_charge_e": [2.62, 2.63, 2.64, 2.65, 2.65, 2.64, 2.63, 2.62]}, "spacings_between_them_A": [1.096, 2.602, 1.221, 2.534, 1.22, 2.604, 1.094], "their_changes_from_the_crystal's_percent": [-38.8, 45.4, -31.8, 41.5, -31.8, 45.4, -38.9], "each_face's_anions_and_any_foreign_ones_inside": {"top": ["4 O on 3 cations at 2.13 Å, -1.31 e"], "bottom": ["4 O on 3 cations at 2.13 Å, -1.31 e"]}, "cell_A": [[5.392, 0.0, 0.0], [0.0, 6.761, 0.0], [0.0, 0.0, 27.3]], "fractional_positions": {"O": "0.5180 0.5045 0.7434; 0.5153 0.9990 0.7434; 0.0499 0.5041 0.7408; 0.0503 0.9993 0.7405; 0.5659 0.2537 0.6750; 0.5637 0.7499 0.6740; 0.0465 0.2540 0.6692; 0.0457 0.7496 0.6692; 0.8308 0.4996 0.6062; 0.8319 0.0041 0.6059; 0.3157 0.0037 0.6023; 0.3123 0.5000 0.6018; 0.3804 0.7537 0.5358; 0.3765 0.2500 0.5354; 0.8599 0.2500 0.5324; 0.8609 0.7536 0.5319; 0.6502 0.0000 0.4681; 0.6510 0.5036 0.4676; 0.1344 0.5037 0.4646; 0.1307 0.9999 0.4642; 0.1983 0.2536 0.3981; 0.1950 0.7499 0.3977; 0.6786 0.7496 0.3942; 0.6797 0.2540 0.3938; 0.4640 0.0040 0.3308; 0.4635 0.4996 0.3308; 0.9459 0.0036 0.3261; 0.9440 0.4998 0.3250; 0.4591 0.7541 0.2595; 0.4595 0.2495 0.2592; 0.9941 0.7545 0.2566; 0.9915 0.2490 0.2566", "Zr": "0.2945 0.2528 0.7270; 0.7837 0.0011 0.6866; 0.1055 0.7526 0.5910; 0.5866 0.5011 0.5464; 0.9243 0.2525 0.4536; 0.4055 0.0010 0.4090; 0.7257 0.7523 0.3134; 0.2156 0.5007 0.2730", "Hf": "0.2940 0.7508 0.7262; 0.7857 0.5024 0.6864; 0.1026 0.2512 0.5912; 0.5894 0.0027 0.5464; 0.9215 0.7510 0.4536; 0.4081 0.5024 0.4088; 0.7241 0.2511 0.3136; 0.2152 0.0027 0.2739"}}, "notes_on_the_results": {"doubts": ["This film has left the phase that it was cut from, so its values are those of the lowest form that was found, and its energy for each area isn't that phase's surface energy. "]}, "run_times": ["a crystal's r²SCAN+rVV10 relaxation in VASP, with steps from PET-MAD, 6 runs (12 to 24 atoms): 246 to 776 s each on 16 vCPUs (AMD EPYC, Intel Xeon).", "a search of the faces with the learned potential PET-MAD, 2 runs (48 atoms): 225 to 532 s each on 16 vCPUs (AMD EPYC).", "a film's r²SCAN+rVV10 relaxation in VASP, with steps from PET-MAD, 9 runs (48 atoms): 519 to 2,210 s each on 16 vCPUs (AMD EPYC, Intel Xeon).", "relaxations with the learned potential PET-MAD, 2 runs (48 atoms): 81 to 115 s each on 8 vCPUs (AMD EPYC, Intel Xeon).", "a film's single points in VASP, in r²SCAN+rVV10, r²SCAN, PBEsol and the LDA, with Bader's charges by critic2 (48 atoms): 625 s on 16 vCPUs (AMD EPYC).", "a film's one-shot HSE06 single point in VASP, after one in r²SCAN+rVV10 (48 atoms): 715 s on 16 vCPUs (AMD EPYC).", "a film's HSE06 single point in VASP, after one in r²SCAN+rVV10 (48 atoms): 5,026 s on 32 vCPUs (AMD EPYC).", "a crystal's single points in VASP, in r²SCAN+rVV10, r²SCAN, PBEsol and the LDA, with Bader's charges by critic2 (12 atoms): 167 s on 8 vCPUs (AMD EPYC).", "a crystal's one-shot HSE06 single point in VASP, after one in r²SCAN+rVV10, 3 runs (12 atoms): 121 to 210 s each on 8 vCPUs (AMD EPYC, Intel Xeon).", "a crystal's HSE06 single point in VASP, after one in r²SCAN+rVV10, 3 runs (12 atoms): 929 to 1,375 s each on 32 vCPUs (AMD EPYC).", "a crystal's single points in VASP, in r²SCAN+rVV10, r²SCAN, PBEsol and the LDA, with Bader's charges by critic2, 2 runs (12 atoms): 173 to 322 s each on 16 vCPUs (AMD EPYC)."]}